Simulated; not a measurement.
{"formula": "C16H21NO2", "space_group": "P2_1", "property": "effective masses", "method": {"name": "r²SCAN+rVV10 without spin–orbit coupling or phonons, as the bare bands' conductivity masses, averaged over each edge's carriers at 300 K", "program": "The DFT code and BoltzTraP2 26.3.1"}, "notes": ["A carrier's mass is the harmonic mean over directions.", "The distance to the next band is the least at one k-point, among the states within 0.1 eV of the edge.", "A density-of-states mass gives the effective density of states at 300 K, and can lie under the conductivity mass where a band isn't parabolic.", "Values are capped at 50 mₑ. A heavier mass is only rough, and the interpolation's noise can make it far too light.", "Coordinates of k are in the reciprocal axes of the conventional cell.", "The remaining notes are on the crystal's structure and ground state.", "In a crystal of molecules, the gap in r²SCAN+rVV10 was typically 35 to 45% narrower than by G₀W₀ in our tests."], "values": {"electron_mass_mₑ": 3.9, "electron_masses_by_direction_mₑ": {"along b": 1.3, "at 18° from [10−1]": "over 50", "at 14° from [101]": "over 50"}, "electron_density_of_states_mass_mₑ": 5.6, "effective_density_of_conduction_states_at_300_K_per_cm3": 3.3e+20, "conduction_bottom_at": "zone-boundary point k = (0, 0, 0.5)", "distance_to_the_next_conduction_band_eV": 0.12, "hole_mass_mₑ": 16, "hole_masses_by_direction_mₑ": {"along b": 5.7, "at 20° from a": "over 50", "at 20° from the normal to the ab plane": "over 50"}, "hole_density_of_states_mass_mₑ": 15, "effective_density_of_valence_states_at_300_K_per_cm3": 1.4e+21, "valence_top_at": "zone-boundary point k = (0, 0.5, 0.5)", "distance_to_the_next_valence_band_eV": 0.0}, "structure": {"cell": {"a": 10.827, "b": 5.252, "c": 11.688, "beta": 98.01}, "sites": [["C", "2a", 0.017, 0, 0.1087], ["C", "2a", 0.0144, 0.9483, 0.7727], ["C", "2a", 0.1049, 0.3651, 0.2147], ["C", "2a", 0.102, 0.5842, 0.8788], ["C", "2a", 0.1207, 0.1402, 0.1559], ["C", "2a", 0.1188, 0.8092, 0.8194], ["C", "2a", 0.1359, 0.5326, 0.5517], ["C", "2a", 0.2097, 0.7807, 0.554], ["C", "2a", 0.2301, 0.8612, 0.4328], ["C", "2a", 0.2493, 0.9021, 0.8099], ["C", "2a", 0.3159, 0.9607, 0.93], ["C", "2a", 0.3347, 0.7728, 0.6332], ["C", "2a", 0.4274, 0.5702, 0.6067], ["C", "2a", 0.4492, 0.6649, 0.8128], ["C", "2a", 0.4802, 0.0534, 0.281], ["C", "2a", 0.4866, 0.4006, 0.1307], ["H", "2a", 0.0286, 0.8257, 0.062], ["H", "2a", 0.0267, 0.1245, 0.7272], ["H", "2a", 0.0409, 0.563, 0.5084], ["H", "2a", 0.1308, 0.464, 0.6391], ["H", "2a", 0.1416, 0.8849, 0.3765], ["H", "2a", 0.1538, 0.9296, 0.5881], ["H", "2a", 0.1857, 0.4764, 0.2495], ["H", "2a", 0.1829, 0.4749, 0.9158], ["H", "2a", 0.2139, 0.0747, 0.1476], ["H", "2a", 0.1774, 0.384, 0.5038], ["H", "2a", 0.243, 0.0828, 0.7614], ["H", "2a", 0.2801, 0.0422, 0.4339], ["H", "2a", 0.2694, 0.1129, 0.9705], ["H", "2a", 0.285, 0.7191, 0.3935], ["H", "2a", 0.3229, 0.7936, 0.9865], ["H", "2a", 0.3785, 0.9633, 0.6274], ["H", "2a", 0.3784, 0.3896, 0.5888], ["H", "2a", 0.3972, 0.1678, 0.2863], ["H", "2a", 0.4448, 0.5292, 0.8833], ["H", "2a", 0.4492, 0.8594, 0.2602], ["H", "2a", 0.4732, 0.6187, 0.5321], ["O", "2a", 0.3782, 0.4579, 0.1302], ["O", "2a", 0.4401, 0.0549, 0.9226], ["N", "2a", 0.3223, 0.7167, 0.7539]], "relaxed_in": "r²SCAN+rVV10", "starting_structure": "a measured one from the Crystallography Open Database"}, "ground_state": {"method": "r²SCAN+rVV10", "program": "dft", "energy_above_hull_meV_per_atom": 142, "magnetic_order": "none"}, "notes_on_the_results": {"notes": ["Electrons, whose edge lies at the zone-boundary point k = (0, 0, 0.5): 1.33 mₑ along b, 140 at 18° from [10−1] and 230 at 14° from [101], with a harmonic mean of 3.92. Their density-of-states mass, with all bands and valleys, is 5.56 mₑ. At the edge's own wavevector, the next band lies 0.21 eV higher. Among the states within 0.1 eV of the edge, that vertical distance falls to about 0.12 eV.", "Holes, whose edge lies at the zone-boundary point k = (0, 0.5, 0.5): 5.69 mₑ along b, 180 at 20° from a and 570 at 20° from the normal to the ab plane, with a harmonic mean of 16.4. Their density-of-states mass, with all bands and valleys, is 14.7 mₑ. Two bands meet at the edge, to within 5 meV.", "The remaining notes are on the crystal's structure and ground state.", "Its volume ends 8% smaller than in the measured structure from which it began. The calculation leaves out thermal and zero-point expansion."], "on_the_method": {"known_error": "We have no test on crystals of molecules or on bands as narrow as its electrons' and holes', whose masses depend strongly on the functional, and whose real carriers often hop as small polarons."}}, "run_times": {"this_property": ["r²SCAN+rVV10 single point with band energies, 6 runs (80 atoms, 16 k-points): from 20 s (bands at 1 k-point) to 4.0 min (bands at 320 k-points) on 16 vCPUs (Intel Xeon), summing to 12 min.", "BoltzTraP2, band interpolation and Boltzmann transport (80 atoms, 7 bands, 451 irreducible k-points): 4 s on 4 vCPUs (Intel Xeon).", "Together these used 3.3 vCPU-hours."]}}